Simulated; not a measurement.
{"formula": "CdSe", "space_group": "P6_3mc", "property": "point defect", "of": {"defect": "Ta on Cd's site"}, "method": {"name": "DD-RSH-CAM supercell at one k-point, with the atoms relaxed from where r²SCAN+rVV10 left them after a search in PBEsol, and corrected for its size, with r²SCAN+rVV10's changes of energy in a larger supercell of 96 atoms", "program": "VASP 6.6.1, with our DFT code for the band gap and the permittivities, and pydefect 0.10.1 for the correction", "known_error": "Only four levels of V to Ni in semiconductors were checked, which were 0.5 eV from measured ones on average and up to 1.2; those tests had no larger supercell, no relaxation in the hybrid and no 4d or 5d guest. This method failed a later check on impurities of many sorts, though it would have passed without the cases in Ge. It missed 6 of 24 measured levels, and we allowed at most a fifth. With each missed one put at a band edge, it was off by 19% of the gap on average, and a guess of mid-gap by 28%. That leaves out 82 more, which it hadn't settled or hadn't been run for. Of the 17 in hosts other than Ge it missed 3, and was off by 14%, against that guess's 25%."}, "notes": ["Charges from +3 to +1 were calculated, in a supercell of 48 atoms whose images lie 11.1 Å apart. There, at one mean-value k-point, away from Γ, VASP relaxed twelve defect structures with PBEsol, and then, with r²SCAN+rVV10, the best at each charge that the defect held. A relaxation stops, often at its first step in the second functional, once it is predicted to gain under 4 meV more in the first or 8 meV in the second, and that gain is counted. One that runs out of steps may have up to 50 meV left. The size correction (after Kumagai and Oba) uses a static permittivity of 9.4 to 9.9 by axis.", "Where Ta has a partly filled d or f shell, its levels are less sure, since its starting structures and spins come from semilocal functionals, and a hybrid too can misplace such a shell.", "Each charge's spin was chosen at a k-point that splits degenerate levels, and in PBEsol unless another came close there, so a higher one may be the true one. Only the nearest neighbours are listed, so longer bonds may be left out.", "Spin–orbit coupling is left out, though it is strong in the 5d shell of Ta, so any level or spin that involves that shell is less sure."], "caution": "The crystal's structure or ground state is in some doubt; see the notes after the results.", "structure": {"cell": {"a": 4.317, "c": 7.042}, "sites": [["Cd", "2b", "1/3", "2/3", 0], ["Se", "2b", "1/3", "2/3", 0.3757]], "relaxed_in": "r²SCAN+rVV10", "starting_structure": "a measured one from the Crystallography Open Database"}, "values": {"host_band_gap_eV": 2.1, "stable_charges": [3, 2, 1, 0], "further_charges_may_be_stable": true, "transition_levels": [{"charges": "+3/+2", "above_valence_band_eV": 0.84, "below_conduction_band_eV": 1.26}, {"charges": "+2/+1", "above_valence_band_eV": 1.22, "below_conduction_band_eV": 0.89}, {"charges": "+1/0", "above_valence_band_eV": null, "below_conduction_band_eV": null}], "capture_of_a_carrier": {"charge_before": 1, "captures": "hole", "zero_phonon_line_eV": 1.22, "relaxation_energy_eV": 0.33, "mean_phonon_energy_meV": 24, "huang_rhys_factor": 14.1, "classical_barrier_to_nonradiative_capture_eV": 0.59, "emission_peak_if_radiative_eV": 0.89, "emission_width_at_300_K_eV": 0.32}}, "ground_state": {"method": "r²SCAN+rVV10", "program": "our DFT code", "energy_above_hull_meV_per_atom": 0, "magnetic_order": "none"}, "notes_on_the_results": {"notes": ["VASP then relaxed the perfect cell and three of the defect's structures in DD-RSH-CAM, on the same lattice but without dispersion forces. The perfect cell's atoms hardly moved. The valence-band top is the perfect cell's highest level, moved by r²SCAN's step from its k-point to the true top, and the gap of 2.1 eV is DD-RSH-CAM's by our DFT code. DD-RSH-CAM's share of exact exchange falls from 100% at short range to 16% at long range, which is the inverse of the crystal's electronic permittivity, and is half way between at 0.4 Å.", "With r²SCAN+rVV10, VASP also relaxed the states that are stable or nearly so in a larger supercell, of 96 atoms whose images lie 14.1 Å apart, and corrected them likewise. That changed their energies by +0.01 eV at +3, +0.03 eV at +2 and +0.01 eV at +1. DD-RSH-CAM wasn't run in that cell, and its energies at those charges are given the same changes.", "As the Fermi level rises through the gap, the defect's charge goes from +3 to +2, then +1, then 0. (+3/+2) lies 0.84 eV above the valence-band top and 1.26 eV below the conduction-band bottom. (+2/+1) lies 1.22 eV above the valence-band top and 0.89 eV below the conduction-band bottom. (+1/0) isn't settled: at a charge of 0, a further electron may well be held like the one before it, but this method can't show by how much. It isn't known whether the defect can turn negative.", "Counting from the valence-band top, the study from r²SCAN+rVV10's energies, in HSE06's gap of 1.6 eV, has (+3/+2) at 0.64 eV; (+2/+1) at 1.04 eV; (+1/0) not settled. That puts (+3/+2) 0.94 eV and (+2/+1) 0.55 eV below HSE06's conduction-band bottom.", "At a charge of +3, it has 4 Se at 2.40 Å, where Cd had 4 Se at 2.64 Å. At a charge of +2, with one unpaired electron and 87% of the atoms' spin on one Ta, it has 4 Se at 2.45 Å, where Cd had 4 Se at 2.64 Å. At a charge of +1, with two unpaired electrons and 87% of the atoms' spin on one Ta, it has 4 Se at 2.51 Å, where Cd had 4 Se at 2.64 Å.", "The defect's own relaxation in DD-RSH-CAM gained 0.03 eV at +3, 0.01 eV at +2 and 0.01 eV at +1.", "At a charge of +1 the defect can capture a hole from the valence-band top, which frees 1.22 eV. The atoms then move, by 2.3 amu^½ Å in mass-weighted distance, and give 0.33 eV to phonons, so the emission peaks at 0.89 eV. Of that relaxation, 0.13 eV is the correction for the cell's size, mostly for the ions' polarisation beyond it. The motion and its forces are only those within the cell. By the forces that set off that motion, the phonons' mean energy is 24 meV, and so the Huang–Rhys factor is 14. That makes the band 0.21 eV wide at half its height in the cold, and 0.32 eV at 300 K. The two states' parabolas cross 0.59 eV up, which is the classical barrier to capture without light. Any error in DD-RSH-CAM's gap passes into these energies. Stiff modes rule the phonons' mean energy, so the Huang–Rhys factor is a lower bound. This isn't the light of a transition within Ta's own d or f shells, which wasn't calculated. This hybrid's light wasn't checked against measurement.", "The functionals r²SCAN+rVV10, HSE06 and DD-RSH-CAM agree that this defect can turn positive (a donor level), and that it is stable at a charge of +3, +2, +1 and 0. A level counts here however deep it is, and needn't dope the crystal. Further charges may be stable in each. Of the levels that can be compared, (+2/+1) differs most: r²SCAN+rVV10, HSE06 and DD-RSH-CAM put it 66%, 68% and 58% of the way up their gaps, and differ by 10% of the gap. Levels that aren't settled in r²SCAN+rVV10, HSE06 or DD-RSH-CAM are left out of this comparison, and the functionals may differ more on those. These results aren't independent: each hybrid starts from r²SCAN+rVV10's structures and spins and tries no other charge, and r²SCAN+rVV10 takes HSE06's band edges.", "Across a series of dopants on Cd's site in this crystal, r²SCAN+rVV10, HSE06 and DD-RSH-CAM agree on the trend of the levels that all three give as values. Among 6 dopants, 11 pairs of those levels have the same charges and lie at least 5% of the gap apart in some functional, and all three put 11 of these pairs in the same order. That leaves out any level that one of them doesn't settle, on which they may agree less. On whether a dopant can turn positive, negative, both or neither anywhere in the gap, they agree for 6 of the 6 whose stable charges all three give.", "The remaining notes are on the crystal's structure and ground state.", "At its size, the gap in r²SCAN+rVV10 is typically 20 to 40% too narrow, by our tests, and can be under half the real one."]}, "run_times": {"this_property": ["Our DFT code, r²SCAN DFPT permittivity and Born charges with their ground state (4 atoms, 245 k-points, 700-point k-mesh for the density and further k-points of its own for the field's response): 73 s on 4 vCPUs (AMD EPYC).", "Our DFT code, RPA@r²SCAN dielectric matrix at one q-point with its ground state (4 atoms, 2×2×2 k-mesh, 1,020 empty bands, 150 eV screening cutoff): 9 s on 16 vCPUs (AMD EPYC).", "Our DFT code, DD-RSH-CAM single point (4 atoms, 196 k-points): 21 s on 16 vCPUs (AMD EPYC).", "Our DFT code, r²SCAN single point, 2 runs (4 atoms): 6 s (108 k-points) and 7 s (486 k-points) on 4 vCPUs (AMD EPYC).", "Our DFT code, r²SCAN single point with band energies, 3 runs (4 atoms): from 5 s (108 k-points, bands at 3 k-points) to 8 s (108 k-points, bands at 64 k-points) on 4 vCPUs (AMD EPYC), summing to 20 s.", "Our DFT code, HSE06 single point (4 atoms, 196 k-points): 13 s on 16 vCPUs (AMD EPYC).", "Our DFT code, r²SCAN DFPT Γ-point phonons, permittivity and Born charges with their ground state (4 atoms, 245 k-points, 700-point k-mesh for the density and further k-points of its own for the field's response): 83 s on 4 vCPUs (AMD EPYC).", "pydefect, finite-size charge corrections, 23 runs: 2 to 4 s each on 4 vCPUs, summing to 55 s.", "Its runs, timed or not, include those on the perfect crystal, and the semilocal search for the defect's structures."]}}